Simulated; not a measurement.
{"step": "NH3* → NH2* + H*", "covered_by": "(Cp)*, 2 in the cell, or 1.2 a nm²", "abbreviations": {"Cp": "cyclopentadienyl, C5H5"}, "face": "Ir(111)", "about": "Part of a network of reactions for the thermal atomic layer deposition of Ir on itself. The slab was cut from the crystal at rev-vdW-DF2's lattice (a = 3.859 Å), and is 11.1 Å thick, with its lowest 67% of atoms held. In rev-vdW-DF2's tests of this slab with Cl, CO and an adatom, a finer k-mesh than the energies' moved an energy of adsorption by up to 0.02 eV (1.0%), a wider cell (where the site was the same) by 0.05 eV (2.3%), and more held layers by 0.06 eV (2.9%), where the percentages are of those energies' mean size.", "method": "Plane-wave PAW DFT in our DFT code. rev-vdW-DF2 made the structures and vibrations, from starts that learned potentials proposed, and r²SCAN+rVV10, optB88-vdW and RPBE are single points on those structures. optB88-vdW is close kin to rev-vdW-DF2, so their agreement shows little. RPBE has no dispersion, so it binds large fragments too weakly, to the slab and to each other. A star marks what is adsorbed. Energies are electronic, with no zero-point energy unless they say so. PET-MAD ran with D3 dispersion. The slab is Ir150, with its lowest 100 atoms held, in a cell of 1.61 nm² by 27.5 Å, with a dipole correction. Its k-mesh is 2×2 shifted for structures and 3×3 shifted for energies, which are extrapolated from a Gaussian smearing of 0.2 eV. Each energy had a search for lower electronic states. rev-vdW-DF2's also tested for a magnet, and the other methods have spin only where it found one. In a bond or a structure the slab's atoms are marked (s) and the layer's (l), and z is from the slab's highest atom under the layer alone. Atoms count as bonded within 1.22 times the sum of their covalent radii plus 0.1 Å, and hollows of different stacking aren't told apart. Wavenumbers are with the slab held still, so by the reduced mass the stretch of a bond to one of its atoms is too low, by up to about half where that atom is much the lighter. The layer is held still too, so the stretch of a heavy atom's bond to one of its light atoms can be several times too low. The layer's copies are spectators, and whatever the equation names is added to them. Every structure has that same count, which stay whole on the slab but are arranged anew, and its energy is taken against the layer alone, as its own search arranged it, which needn't be the lowest way. What is added can squeeze the spectators into the rest of a small cell, which can cost more than on a wide face at this coverage. Only a metal atom that is added, bare or in a complex, may bond to spectators, and not if one of its ligands is their like. Any other bond to one counts as another species, and so as another step. Whether such a layer would form, or last at a process's temperature, isn't tested here. Each reactant and product is at its lowest found, in a cell of its own with the whole layer.", "the_layer_alone_in_rev-vdW-DF2": {"copies_by_their_bonds": {"C to 1 Ir (×5)": 2}}, "search": "The learned potential PET-MAD began 18 scans and 40 guesses with the bonds half made, tried tops in 64 further arrangements of the spectators, and refined the lowest. DFT tried 3 of its lowest paths, and a lower one may exist. Moves between sites, of the spectators too, are taken to be faster than the step.", "known_errors": ["Against 15 barriers of small molecules on Ru, Rh, Ir and NiAl, derived from measurements (three are those of functionals that match molecular beams, one of them RPBE), the mean absolute error was 0.41 eV (46% of the mean size) in rev-vdW-DF2, 0.50 (55%) in r²SCAN+rVV10, 0.35 (39%) in optB88-vdW and 0.16 (18%) in RPBE. On average rev-vdW-DF2 put the 7 from the gas 0.56 eV (77%) too low, the 5 splittings on the surface 0.29 eV (31%) too low and the 3 recombinations 0.28 eV (22%) too high. In rev-vdW-DF2, 29 differences between them of over 0.2 eV (0.87 on average) were 58% off, and 86% had the right sign. So rev-vdW-DF2 missed our pass mark (0.2 eV and 25%, with differences under 50% off and 85% right in sign). RPBE met it. Trends between faces are barely tested. No measured case had a halogen, a precursor or a large ligand, or was on Mo or a silicide.", "That check is of clean faces. Among spectators only two values were checked, water's binding among O on Ru and CO's barrier to burning among O on Rh (with 0.44 of a layer, against the measured 0.5), and the mean absolute error was 0.18 eV (20% of the mean size) in rev-vdW-DF2, 0.33 (37%) in r²SCAN+rVV10, 0.18 (21%) in optB88-vdW and 0.27 (30%) in RPBE. These are too few for a pass.", "A lower arrangement may exist. A fragment that is no step's reactant has seldom had such a start.", "Of 161 random states and tops on covered faces, a search twice as long from another seed found one lower by over 0.1 eV for 29 (18%), by 1.12 eV at most, and only a higher one for 25. It found one for 1 of the 2 that had none.", "In 14 random cases with no spin in the narrower cells, VASP's r²SCAN+rVV10 gave the saddles' heights over their two ends within 0.008 eV of this program's on average (1.0% of their mean size), and 0.04 eV at worst."], "outcome": "The top is a saddle that was converged on DFT's forces, with a negative curvature along its mode. DFT relaxations from its two sides gave the structures before and after it. Those could stop at 0.05 eV/Å, so either may be a shelf and no true minimum.", "top_above_the_reactants_eV": {"covered": {"rev-vdW-DF2": 1.24, "r²SCAN+rVV10": 1.32, "optB88-vdW": 1.25, "RPBE": 1.25, "range": "0.08 eV, 6% of their mean size (0.08 eV without RPBE)"}, "clean": {"rev-vdW-DF2": 1.32, "r²SCAN+rVV10": 1.41, "optB88-vdW": 1.33, "RPBE": 1.38}}, "top_above_the_free_molecule_eV": {"covered": {"rev-vdW-DF2": 0.2, "r²SCAN+rVV10": 0.13, "optB88-vdW": 0.23, "RPBE": 0.8, "range": "0.67 eV, 197% of their mean size (0.10 eV without RPBE)", "signs": "agree"}, "clean": {"rev-vdW-DF2": 0.01, "r²SCAN+rVV10": -0.07, "optB88-vdW": 0.05, "RPBE": 0.64}}, "top_above_the_products_eV": {"covered": {"rev-vdW-DF2": 0.99, "r²SCAN+rVV10": 1.12, "optB88-vdW": 0.99, "RPBE": 0.87, "range": "0.25 eV, 25% of their mean size (0.13 eV without RPBE)"}, "clean": {"rev-vdW-DF2": 1.02, "r²SCAN+rVV10": 1.16, "optB88-vdW": 1.0, "RPBE": 0.94}}, "reaction_energy_eV": {"covered": {"rev-vdW-DF2": 0.25, "r²SCAN+rVV10": 0.19, "optB88-vdW": 0.26, "RPBE": 0.38, "range": "0.19 eV, 70% of their mean size (0.07 eV without RPBE)", "signs": "agree"}, "clean": {"rev-vdW-DF2": 0.3, "r²SCAN+rVV10": 0.25, "optB88-vdW": 0.33, "RPBE": 0.44}}, "rise_of_the_top_from_the_clean_face_eV": {"rev-vdW-DF2": 0.19, "r²SCAN+rVV10": 0.2, "optB88-vdW": 0.18, "RPBE": 0.15, "range": "0.05 eV, 28% of their mean size (0.02 eV without RPBE)", "signs": "agree"}, "rates": {"about": "By transition-state theory, at kT/h over the highest in free energy of the top and the two sides, with no tunnelling, diffusion or count of equivalent paths. Where two fragments meet, a constant is per site, and is to be multiplied by both coverages. The adsorbate's atoms vibrate harmonically on a rigid slab, with imaginary modes and those under 50 cm⁻¹ raised to that, which understates the entropy of what is loosely bound. They leave out the layer's own vibrations and the entropy of its arrangements.", "°C": [200, 300, 400], "forward": {"rev-vdW-DF2_zero_point_change_to_the_top_eV": -0.23, "rev-vdW-DF2_prefactor_over_the_top_at_300_°C_per_s": "1.9e+12", "log10_rate_constant_per_s": {"rev-vdW-DF2": [1.5, 3.4, 4.8], "r²SCAN+rVV10": [0.6, 2.7, 4.2], "optB88-vdW": [1.4, 3.3, 4.7], "RPBE": [1.3, 3.3, 4.7], "range": [0.9, 0.7, 0.6], "range_without_RPBE": [0.9, 0.7, 0.6]}}, "backward": {"rev-vdW-DF2_zero_point_change_to_the_top_eV": -0.1, "rev-vdW-DF2_prefactor_over_the_top_at_300_°C_per_s": "1.8e+13", "log10_rate_constant_per_s": {"rev-vdW-DF2": [3.7, 5.4, 6.7], "r²SCAN+rVV10": [2.3, 4.3, 5.7], "optB88-vdW": [3.7, 5.5, 6.7], "RPBE": [5.0, 6.5, 7.6], "range": [2.7, 2.2, 1.9], "range_without_RPBE": [1.4, 1.2, 1.0]}}, "from_the_gas": {"about": "Of an ideal gas that is trapped at every collision, and then either leaves or takes this step, on 15 sites a nm². It assumes a free way to where the path begins, which may be a ready hole in the layer, so the real chance may be orders of magnitude lower.", "collisions_per_site_and_s_at_10_Pa": [20000.0, 18000.0, 16000.0], "log10_chance_per_collision_if_the_way_in_is_free": {"rev-vdW-DF2": [-4.1, -3.8, -3.6], "r²SCAN+rVV10": [-3.3, -3.2, -3.1], "optB88-vdW": [-4.4, -4.1, -3.9], "RPBE": [-10.4, -9.1, -8.1], "range": [7.1, 5.9, 5.0], "range_without_RPBE": [1.1, 0.9, 0.8]}}}, "in_rev-vdW-DF2": {"apart": {"NH3*": "N to 1 Ir", "H*": "H to 1 Ir", "NH2*": "N to 2 Ir"}, "along_the_path": {"before": {"eV_against_the_top_on_the_structures_mesh": -1.24, "parting_N1–H2_Å": 1.03, "bonded": "N to 1 Ir"}, "top": {"eV_against_the_top_on_the_structures_mesh": 0.0, "parting_N1–H2_Å": 1.65, "bonded": "N to 1 Ir; H to 1 Ir"}, "after": {"eV_against_the_top_on_the_structures_mesh": -0.38, "parting_N1–H2_Å": 3.0, "bonded": "N to 1 Ir; H to 1 Ir"}}, "at_the_top": {"bonds_to_the_slab_Å": {"N1–Ir(s)": [2.04], "H2–Ir(s)": [1.7]}, "own_bonds_Å": {"N1–H3": 1.02, "N1–H4": 1.02}, "bader_charge_e": -0.12, "bader_charges_e": {"N1": -0.96, "H2": 0.12, "H3": 0.36, "H4": 0.36}, "work_function_eV": {"the_layer_alone": 4.5, "with_it": 4.26}, "wavenumbers_cm-1": "810i 148 261 271 461 583 683 796 1280 1445 3344 3471", "to_the_nearest_spectators_Å": ["H3–H(l) 3.85", "H2–H(l) 4.53"], "structure_Å": "N1 0.00 0.00 1.91; H2 -0.78 1.36 1.40; H3 -0.60 -0.65 2.42; H4 0.87 0.18 2.41; Ir(s) 0.19 -0.36 -0.09; Ir(s) -1.17 2.02 -0.12; H(l) -0.95 -4.48 2.48; H(l) 0.88 5.45 2.40"}}, "notes": ["Some of the clean face's values are from a cell of another width."], "doubts": ["The barrier to getting through the layer from the gas has no estimate here, and may be what limits this step."], "run_times": ["a search for a fragment's layers with the learned potential PET-MAD (230 atoms): 4,885 s on 16 vCPUs (AMD EPYC).", "anneals by molecular dynamics, and relaxations with a learned potential, and not DFT (170 atoms): 148 s on one shared H100.", "relaxations with a learned potential, and not DFT (170 atoms): 1 s on one shared H100.", "rev-vdW-DF2 relaxation of a slab in our DFT code, 4 runs (170 atoms): 290 to 382 s each on 16 vCPUs (AMD EPYC).", "a run of our DFT code that needed more memory, 3 runs (170 to 174 atoms): 323 to 431 s each on 16 vCPUs (AMD EPYC, Intel Xeon).", "rev-vdW-DF2 single point on a slab in our DFT code, with a search for lower electronic states, 3 runs (170 to 174 atoms): 670 to 1,182 s each on 32 vCPUs (AMD EPYC).", "a search for a fragment's poses with the learned potential PET-MAD (154 atoms): 183 s on 16 vCPUs (AMD EPYC).", "a search for a step's saddles with the learned potential PET-MAD, 2 runs (154 to 174 atoms): 1,835 to 2,668 s each on 16 vCPUs (Intel Xeon).", "a search for a fragment's poses among spectators with the learned potential PET-MAD (174 atoms): 491 s on 16 vCPUs (Intel Xeon).", "rev-vdW-DF2 search for a saddle and its ends in our DFT code, with the learned potential PET-MAD choosing the steps (174 atoms): 3,356 s on 16 vCPUs (Intel Xeon).", "r²SCAN+rVV10 single point on a slab in our DFT code, with a search for lower electronic states, 2 runs (170 to 174 atoms): 708 to 979 s each on 16 vCPUs (AMD EPYC, Intel Xeon).", "optB88-vdW single point on a slab in our DFT code, with a search for lower electronic states, 2 runs (170 to 174 atoms): 218 to 434 s each on 16 vCPUs (AMD EPYC, Intel Xeon).", "RPBE single point on a slab in our DFT code, with a search for lower electronic states, 2 runs (170 to 174 atoms): 190 to 355 s each on 16 vCPUs (AMD EPYC, Intel Xeon).", "rev-vdW-DF2 single point on a slab in our DFT code, with a search for lower electronic states (170 atoms): 138 s on 16 vCPUs (AMD EPYC).", "rev-vdW-DF2 force constants of an adsorbate by finite differences in our DFT code (174 atoms): 1,541 s on 16 vCPUs (Intel Xeon)."]}